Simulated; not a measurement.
{"formula": "SrSi2O5", "space_group": "Cmce", "property": "lattice thermal conductivity", "of": {"temperature_K": 600}, "method": {"name": "the phonons' Boltzmann equation with three-phonon, four-phonon and isotope scattering, and wave-like tunnelling between branches, on forces from r²SCAN", "program": "The DFT code, phono3py 4.13 and FourPhonon 1.3, with our own scripts for the force constants", "known_error": "In our test of r²SCAN near 300 K on 44 crystals that are bonded in three dimensions, it lay typically 13% above single crystals' measured values and 50% above polycrystals', and one in ten was off by a factor of 2."}, "notes": ["The conductivity is a mean over directions, for the perfect lattice as it is at 0 K, whether or not that survives to this temperature.", "The force constants were fitted to the forces in 46 randomly displaced supercells, with Born charges found by perturbation theory with r²SCAN.", "The strongest bonds set the cubic forces' share, which says little of a loosely held atom.", "The carriers' medians are weighted by the heat that each mode carries, and that of the free path needn't be the product of the other two. These medians follow whichever modes still carry the heat, so more scattering can raise them.", "The carriers' speed along a direction is only its part that way, and the figures that name no direction are of the mean.", "Branches are counted from the lowest at each wavevector.", "The phonons' mesh has 210 wavevectors, and a listed mode's share of the heat is that of all its equivalent wavevectors together. The modes nearest Γ also stand for the longer waves that the mesh misses, so their shares, and those of the lowest frequencies, depend on the mesh.", "Tunnelling between branches is in the conductivity, and is left out of the shares of the heat and of the medians.", "The grains' walls are taken to scatter every phonon. The values by axis within one grain have the bulk crystal's tunnelling.", "An element's sites are numbered in the order in which the structure lists them.", "Wavevectors q are in the reciprocal axes of the conventional cell.", "The remaining notes are on the crystal's structure and ground state.", "The gap in r²SCAN is typically 20 to 30% too narrow, by our tests."], "caution": "The crystal's structure or ground state is in some doubt; see the notes after the results.", "structure": {"cell": {"a": 5.242, "b": 9.29, "c": 13.467}, "sites": [["Sr", "8f", 0, 0.1591, 0.0836], ["Si", "8f", 0, 0.008, 0.6381], ["Si", "8f", 0, 0.1764, 0.8172], ["O", "8e", 0.25, 0.2515, 0.25], ["O", "8f", 0, 0.0144, 0.7569], ["O", "8f", 0, 0.1626, 0.3977], ["O", "16g", 0.2455, 0.0924, 0.9066]], "relaxed_in": "r²SCAN", "starting_structure": "a measured one from the Crystallography Open Database"}, "values": {"conductivity_W_per_m_K": 3.4, "conductivity_by_axis_W_per_m_K": {"a": 4.6, "b": 3.8, "c": 1.9}, "isotopically_pure_conductivity_W_per_m_K": 3.5, "conductivity_in_100_nm_grains_W_per_m_K": 3.0, "conductivity_by_axis_within_one_100_nm_grain_W_per_m_K": {"a": 4.2, "b": 3.1, "c": 1.6}, "frequency_below_which_heat_is_carried_in_100_nm_grains_cm-1": {"50%": 128, "90%": 558}, "percent_of_heat_by_the_lowest_three_branches_in_100_nm_grains": 30, "lattice_thermal_diffusivity_mm2_per_s": 0.97, "isochoric_heat_capacity_MJ_per_m3_K": 3.54, "heat_carriers": {"median_free_path_nm": 6.5, "median_speed_km_per_s": 3.6, "median_lifetime_ps": 2.0, "percent_of_heat_capacity_that_carries_half_the_heat": 0.93}, "heat_carriers_along_the_best_direction": {"median_speed_km_per_s": 2.9, "median_lifetime_ps": 1.1, "percent_of_heat_capacity_that_carries_half_the_heat": 1.8}, "heat_carriers_along_the_worst_direction": {"median_speed_km_per_s": 3.0, "median_lifetime_ps": 4.5, "percent_of_heat_capacity_that_carries_half_the_heat": 0.15}, "frequency_below_which_heat_is_carried_cm-1": {"50%": 97, "90%": 526}, "percent_of_heat_by_frequency_cm-1": {"0 to 100": 50, "100 to 200": 17, "200 to 300": 11, "300 to 400": 8, "400 to 500": 3, "500 to 600": 4, "600 to 700": 2, "700 to 800": 1, "over 800": 5}, "percent_of_heat_by_branch": {"1": 16, "2": 13, "3": 8, "4": 8, "5": 6, "6": 3, "7 to 96": 45}, "modes_that_carry_the_most_heat": [{"branch": 3, "at": "q = (0, 1/5, 0)", "equivalent_wavevectors": 2, "frequency_cm-1": 62, "speed_km_per_s": 8.2, "lifetime_ps": 9.5, "percent_of_heat": 4.3}, {"branch": 4, "at": "q = (0, 1/5, 1/3)", "equivalent_wavevectors": 4, "frequency_cm-1": 70, "speed_km_per_s": 5.9, "lifetime_ps": 7.4, "percent_of_heat": 3.7}, {"branch": 1, "at": "q = (0, 1/5, 0)", "equivalent_wavevectors": 2, "frequency_cm-1": 25, "speed_km_per_s": 3.7, "lifetime_ps": 37, "percent_of_heat": 3.4}, {"branch": 4, "at": "q = (1/7, 0, 0)", "equivalent_wavevectors": 2, "frequency_cm-1": 84, "speed_km_per_s": 8.3, "lifetime_ps": 4.8, "percent_of_heat": 3.1}, {"branch": 2, "at": "q = (1/7, 1/5, 1/3)", "equivalent_wavevectors": 8, "frequency_cm-1": 66, "speed_km_per_s": 4.5, "lifetime_ps": 5.0, "percent_of_heat": 2.6}, {"branch": 5, "at": "q = (1/7, 0, 1/3)", "equivalent_wavevectors": 4, "frequency_cm-1": 89, "speed_km_per_s": 7.1, "lifetime_ps": 3.1, "percent_of_heat": 2.4}, {"branch": 2, "at": "q = (1/7, 1/5, 0)", "equivalent_wavevectors": 4, "frequency_cm-1": 61, "speed_km_per_s": 4.8, "lifetime_ps": 6.3, "percent_of_heat": 2.1}, {"branch": 1, "at": "q = (0, 0, 1/3)", "equivalent_wavevectors": 2, "frequency_cm-1": 26, "speed_km_per_s": 3.0, "lifetime_ps": 26, "percent_of_heat": 2.1}], "heat_capacity_weighted_anharmonic_linewidth_percent_of_frequency": 3.3, "cubic_forces_at_classical_thermal_displacements_percent_of_harmonic": 16, "four_phonon_percent_of_heat_carrying_phonons_scattering": 10, "tunnelling_percent_of_conductivity": 22}, "ground_state": {"method": "r²SCAN", "program": "dft", "energy_above_hull_meV_per_atom": 117, "magnetic_order": "none"}, "notes_on_the_results": {"notes": ["The conductivity would be 9% higher without four-phonon scattering, and unchanged in the relaxation-time approximation.", "Our own correction for the longest sound waves, which phono3py's mesh samples poorly, gives 11% of the conductivity.", "Tunnelling isn't calculated again for the mean values without four-phonon scattering, with one isotope of each element and in grains, but is held at 0.74 W/(m K).", "By the fitted force constants, the lowest optical mode at Γ is 60 cm⁻¹, moving the atoms mostly along b, with 38% of its kinetic energy on O (13% on O4), 34% on Sr and 28% on Si (15% on Si2 and 13% on Si1); and the lowest mode of the waves that double the cell, at q = (0, 0, 1/2), is 37 cm⁻¹, moving the atoms mostly along b, with 38% of its kinetic energy on Sr, 36% on O (14% on O4) and 26% on Si (13% on Si2 and 13% on Si1). Under 40 cm⁻¹ the fit can be off by tens of cm⁻¹, and can hide a weak instability.", "A separate calculation of its harmonic spectrum, by frozen waves, found no imaginary mode at its own wavevectors.", "The remaining notes are on the crystal's structure and ground state.", "Learned potentials relaxed some other structures of this formula and put them higher, and DFT didn't calculate them, so one may still be lower."]}, "run_times": {"this_property": ["Drawing of randomly displaced supercells: 3 s on 4 vCPUs (AMD EPYC).", "r²SCAN single point, 50 runs: from 8 s (96 atoms, 4 k-points) to 41 s (160 atoms, 2×2×2 k-mesh) on 16 vCPUs (AMD EPYC), summing to 12 min.", "r²SCAN DFPT permittivity and Born charges with their ground state (32 atoms, 30 k-points, further k-points of its own for the field's response): 20 s on 16 vCPUs (AMD EPYC).", "phono3py and FourPhonon, phonon Boltzmann transport with three-phonon scattering and randomly sampled four-phonon processes, after a fit of force constants to given forces (32 atoms, 210 three-phonon q-points): 5.8 min on 16 vCPUs (AMD EPYC).", "Together these used 4.7 vCPU-hours."]}}